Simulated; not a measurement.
{"fragment": "RhCl(PF3)2", "formula": "RhP2ClF6", "covered_by": "Al*, 10 in the cell, or 5.6 a nm²", "face": "Rh(211)", "about": "Part of a network of reactions for the thermal atomic layer deposition of Rh on itself. The slab was cut from the crystal at rev-vdW-DF2's lattice (a = 3.811 Å), and is 8.4 Å thick, with its lowest 50% of atoms held. It has (111) terraces three atoms wide, between (100) steps. In rev-vdW-DF2's tests of this slab with Cl, CO and an adatom, a finer k-mesh than the energies' moved an energy of adsorption by up to 0.02 eV (1.3%), a wider cell (where the site was the same) by 0.006 eV (0.4%), and more held layers by 0.03 eV (1.7%), where the percentages are of those energies' mean size. The clean slab has no moment in rev-vdW-DF2, but r²SCAN+rVV10 has a magnetic state that is 2 meV an atom lower, which isn't used.", "method": "Plane-wave PAW DFT in our DFT code. rev-vdW-DF2 made the structures and vibrations, from starts that learned potentials proposed, and r²SCAN+rVV10, optB88-vdW and RPBE are single points on those structures. optB88-vdW is close kin to rev-vdW-DF2, so their agreement shows little. RPBE has no dispersion, so it binds large fragments too weakly, to the slab and to each other. A star marks what is adsorbed. Energies are electronic, with no zero-point energy unless they say so. PET-MAD ran with D3 dispersion. The slab is Rh120, with its lowest 60 atoms held, in a cell of 1.78 nm² by 27.5 Å, with a dipole correction. Its k-mesh is 2×2 shifted for structures and 2×2 shifted for energies, which are extrapolated from a Gaussian smearing of 0.2 eV. Each energy had a search for lower electronic states. rev-vdW-DF2's also tested for a magnet, and the other methods have spin only where it found one. In a bond or a structure the slab's atoms are marked (s) and the layer's (l), and z is from the slab's highest atom under the layer alone. Atoms count as bonded within 1.22 times the sum of their covalent radii plus 0.1 Å, and hollows of different stacking aren't told apart. Wavenumbers are with the slab held still, so by the reduced mass the stretch of a bond to one of its atoms is too low, by up to about half where that atom is much the lighter. The layer is held still too, so the stretch of a heavy atom's bond to one of its light atoms can be several times too low. The layer serves as the surface. Its atoms stay near their places in the lowest arrangement found in which all touch the slab, and none of the slab's moves by over about 1.8 Å. Each energy is taken against that layer alone. Whatever the equation names is added to the whole layer. Whether such a layer would form, or last at a process's temperature, isn't tested here.", "the_layer_alone_in_rev-vdW-DF2": {"copies_by_their_bonds": {"Al to 5 Rh": 10}, "contacts_of_bonding_length_between_copies": {"Al–Al": 10}}, "known_errors": ["Against 9 binding energies of H, O and small molecules on Ru, Rh and Ir, derived from measurements, the mean absolute error was 0.33 eV (29% of the mean size) in rev-vdW-DF2, 0.49 (43%) in r²SCAN+rVV10, 0.33 (29%) in optB88-vdW and 0.29 (25%) in RPBE. In rev-vdW-DF2, all of them were too strong. RPBE's error is mostly that of NH₃ and two alkanes, which it binds too weakly or not at all. In rev-vdW-DF2, 7 differences between them of over 0.2 eV (0.61 on average) were 25% off, and 100% had the right sign. So rev-vdW-DF2 missed our pass mark (0.2 eV and 25%, with differences under 50% off and 85% right in sign). Trends between faces are barely tested. No measured case had a halogen, a precursor or a large ligand, or was on Mo or a compound.", "In all 26 whole reactions that were checked against tabulated enthalpies (of metal halides, carbonyls and RuO₄), all four methods put the way from the gaseous precursor to the film too far uphill, by a mean 1.6 to 1.9 eV a molecule (47% to 57% of the mean size). Their spread doesn't show this error, and how it's shared among the steps is unknown.", "That check is of clean faces. Among spectators only two values were checked, water's binding among O on Ru and CO's barrier to burning among O on Rh (with 0.44 of a layer, against the measured 0.5), and the mean absolute error was 0.18 eV (20% of the mean size) in rev-vdW-DF2, 0.33 (37%) in r²SCAN+rVV10, 0.18 (21%) in optB88-vdW and 0.27 (30%) in RPBE. These are too few for a pass.", "A lower arrangement may exist. A fragment that is no step's reactant has seldom had such a start.", "Of 161 random states and tops on covered faces, a search twice as long from another seed found one lower by over 0.1 eV for 29 (18%), by 1.12 eV at most, and only a higher one for 25. It found one for 1 of the 2 that had none.", "In 14 random cases with no spin in the narrower cells, VASP's r²SCAN+rVV10 gave the saddles' heights over their two ends within 0.008 eV of this program's on average (1.0% of their mean size), and 0.04 eV at worst."], "search": "The learned potential PET-MAD relaxed 112 starts, and then 96 changes to the lowest. The starts brought the free molecule down onto the layer, and as that could bond its centre to the surface, 72 more were docked. Another learned potential relaxed the lowest again, with more starts. DFT relaxed 4 of the proposed structures.", "reaction": "RhCl(PF3)2(g) → RhCl(PF3)2*", "its_energy_eV": {"covered": {"rev-vdW-DF2": -3.88, "r²SCAN+rVV10": -4.27, "optB88-vdW": -3.91, "RPBE": -2.17, "range": "2.10 eV, 59% of their mean size (0.39 eV without RPBE)", "signs": "agree"}, "clean": {"rev-vdW-DF2": -4.24, "r²SCAN+rVV10": -4.8, "optB88-vdW": -4.23, "RPBE": -2.22}}, "rise_from_the_clean_face_eV": {"rev-vdW-DF2": 0.36, "r²SCAN+rVV10": 0.53, "optB88-vdW": 0.32, "RPBE": 0.05, "range": "0.48 eV, 152% of their mean size (0.21 eV without RPBE)", "signs": "agree"}, "in_rev-vdW-DF2": {"bonded": "Rh to 2 Al and 2 Rh; Cl to 2 Rh", "bonded_on_the_clean_face": "Rh to 5 Rh; Cl to 3 Rh; P to 1 Rh", "bonds_to_the_slab_Å": {"Rh1–Al(l)": [2.5, 2.58], "Rh1–Rh(s)": [2.79, 2.86], "Cl2–Rh(s)": [2.44, 2.54]}, "own_bonds_Å": {"Rh1–Cl2": 2.7, "Rh1–P4": 2.19, "F3–P4": 1.58, "P4–F5": 1.59, "P4–F6": 1.58, "Rh1–P8": 2.22, "F7–P8": 1.59, "P8–F9": 1.58, "P8–F10": 1.58}, "bader_charge_e": -1.23, "bader_charges_e": {"Rh1": -0.76, "Cl2": -0.45, "F3": -0.8, "P4": 2.38, "F5": -0.81, "F6": -0.79, "F7": -0.79, "P8": 2.4, "F9": -0.82, "F10": -0.79}, "work_function_eV": {"the_layer_alone": 4.77, "with_it": 5.0}, "wavenumbers_cm-1": "21 24 37 38 46 77 82 89 99 116 139 171 178 198 201 216 244 268 331 342 357 361 476 490 779 787 799 815 826 832", "structure_Å": "Rh1 0.00 0.00 1.74; Cl2 1.88 1.91 2.10; F3 -2.43 0.44 3.93; P4 -1.03 0.97 3.42; F5 -1.35 2.52 3.44; F6 -0.28 0.93 4.81; F7 0.13 -1.98 4.29; P8 0.95 -1.56 3.00; F9 1.36 -3.03 2.58; F10 2.30 -1.16 3.73; Rh(s) 0.20 1.44 -0.71; Rh(s) 0.76 -1.18 -0.66; Al(l) -2.08 0.98 0.57; Al(l) -1.54 -1.63 0.65; Rh(s) 2.15 3.24 0.07; Rh(s) 2.70 0.59 0.09"}, "doubts": ["Some of these results are doubtful; see the notes after them."], "notes_on_the_results": {"doubts": ["In rev-vdW-DF2 2 of 4 starts of RhCl(PF3)2* didn't stay as they were. The lowest of those became Rh(PF2)(PF3)* + Cl* + F*, 2.54 eV below the given state, which may be short-lived.", "On PET-MAD 87 of 112 starts of RhCl(PF3)2* broke up, so it may split as it lands. Its state is only the lowest that stayed whole.", "RhCl(PF3)2* on the clean face is 0.16 eV higher in rev-vdW-DF2 in the lowest pose found with no bond past the usual limit.", "In rev-vdW-DF2 3 of 5 starts of RhCl(PF3)2* on the clean face didn't stay as they were. The lowest of those became Rh(PF3)* + PF3* + Cl*, 0.68 eV below the given state, which may be short-lived.", "On PET-MAD 63 of 112 starts of RhCl(PF3)2* on the clean face broke up, so it may split as it lands. Its state is only the lowest that stayed whole."]}, "run_times": ["a search for a fragment's layers with the learned potential PET-MAD (160 atoms): 5,094 s on 16 vCPUs (Intel Xeon).", "anneals by molecular dynamics, and relaxations with a learned potential, and not DFT (130 atoms): 38 s on one shared H100.", "relaxations with a learned potential, and not DFT, 2 runs (130 to 140 atoms): 1 to 49 s each on one shared H100.", "rev-vdW-DF2 relaxation of a slab in our DFT code, 7 runs (130 to 140 atoms): 169 to 3,266 s each on 16 vCPUs (AMD EPYC, Intel Xeon).", "rev-vdW-DF2 single point on a slab in our DFT code, with a search for lower electronic states, 5 runs (130 to 140 atoms): 129 to 1,465 s each on 16 vCPUs (AMD EPYC, Intel Xeon).", "a search for a fragment's poses with the learned potential PET-MAD (140 atoms): 2,545 s on 16 vCPUs (AMD EPYC).", "r²SCAN+rVV10 single point on a slab in our DFT code, with a search for lower electronic states, 2 runs (130 to 140 atoms): 261 to 360 s each on 16 vCPUs (AMD EPYC, Intel Xeon).", "optB88-vdW single point on a slab in our DFT code, with a search for lower electronic states, 2 runs (130 to 140 atoms): 136 to 231 s each on 16 vCPUs (Intel Xeon).", "RPBE single point on a slab in our DFT code, with a search for lower electronic states, 2 runs (130 to 140 atoms): 151 to 273 s each on 16 vCPUs (Intel Xeon).", "rev-vdW-DF2 force constants of an adsorbate by finite differences in our DFT code, 2 runs (140 atoms): 1,523 to 1,801 s each on 16 vCPUs (AMD EPYC)."]}